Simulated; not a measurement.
{"step": "SiH2I2* → SiH2I* + I*", "face": "TiSi(210)", "about": "Part of a network of reactions for the thermal atomic layer deposition of TiSi on itself. The slab was cut from the crystal at rev-vdW-DF2's lattice (a = 6.520, b = 3.632, c = 4.994 Å), and is 8.2 Å thick, with its lowest 56% of atoms held and Si outermost. In rev-vdW-DF2 it had the lowest surface energy of 38 endings of 9 low-index faces that aren't polar, each in its smallest cell, at chemical potentials midway between those of the film's equilibria with its two neighbouring solids. In rev-vdW-DF2's tests of this slab with Cl, CO and an adatom, a finer k-mesh than the energies' moved an energy of adsorption by up to 0.005 eV (0.3%), a wider cell (where the site was the same) by 0.006 eV (0.4%), and more held layers by 0.03 eV (1.6%), where the percentages are of those energies' mean size.", "method": "Plane-wave PAW DFT in our DFT code. rev-vdW-DF2 made the structures and vibrations, from starts that learned potentials proposed, and r²SCAN+rVV10, optB88-vdW and RPBE are single points on those structures. optB88-vdW is close kin to rev-vdW-DF2, so their agreement shows little, and RPBE has no dispersion, so it binds large fragments too weakly. A star marks what is adsorbed. Each fragment is alone in its cell on a clean face, where a film that grows is crowded and rough. Energies are electronic, with no zero-point energy unless they say so. The slab is Ti32Si32, with its lowest 36 atoms held, in a cell of 0.97 nm² by 25 Å, with a dipole correction. Its k-mesh is 2×2 shifted for structures and 3×3 shifted for energies, which are extrapolated from a Gaussian smearing of 0.2 eV. Each energy had a search for lower electronic states. rev-vdW-DF2's also tested for a magnet, and the other methods have spin only where it found one. Wavenumbers are with the slab held still, so by the reduced mass the stretch of a bond to one of its atoms is too low, by up to about half where that atom is much the lighter. Reactants and products are each at their lowest found, and apart, from runs that aren't among those timed here. For a metal complex that any cycle doses, a whole silane, H2, O2, O3 and N2O, that is only among the forms in which it lands from the gas. Free molecules and solids were relaxed in rev-vdW-DF2 too, in cells and meshes of their own, and each method has one cutoff for them and the slab. Atoms count as bonded within 1.22 times the sum of their covalent radii plus 0.1 Å, and hollows of different stacking aren't told apart.", "search": "The learned potential PET-MAD began 18 scans and 40 guesses with the bonds half made, and refined the lowest, which it also tried at 24 other places. Another learned potential climbed from 32 copies of the lowest tops. DFT tried 3 of the lowest paths, and a lower one may exist. Moves between sites and conformers are taken to be faster than the step. One calculator jumped between all these structures, which is the likely cause of any warning on its trajectory's energy.", "known_errors": ["Against 15 barriers of small molecules on Ru, Rh, Ir and NiAl, derived from measurements (three are those of functionals that match molecular beams, one of them RPBE), the mean absolute error was 0.41 eV (46% of the mean size) in rev-vdW-DF2, 0.50 (55%) in r²SCAN+rVV10, 0.35 (39%) in optB88-vdW and 0.16 (18%) in RPBE. On average rev-vdW-DF2 put the 7 from the gas 0.56 eV (77%) too low, the 5 splittings on the surface 0.29 eV (31%) too low and the 3 recombinations 0.28 eV (22%) too high. In rev-vdW-DF2, 29 differences between them of over 0.2 eV (0.87 on average) were 58% off, and 86% had the right sign. So rev-vdW-DF2 missed our pass mark (0.2 eV and 25%, with differences under 50% off and 85% right in sign). RPBE met it. Trends between faces are barely tested. No measured case had a halogen, a precursor or a large ligand, or was on Mo or a silicide.", "A random 162 steps were searched again on PET-MAD alone, about three times as hard and from another seed. In rev-vdW-DF2 its top was over 0.1 eV lower (about 14% of a typical barrier) in 24, and that much higher in 11. Only 10 of the lower ones were converged saddles that lead to the products, and those were at most 0.5 eV lower.", "As a test of the program alone, VASP made r²SCAN+rVV10 single points on the same structures for 1099 steps of smaller fragments without spin. Its barriers differed from our DFT code's by a mean 0.004 eV (0.6% of their mean size), and by at most 0.03."], "outcome": "On the lowest proposed path DFT found no saddle, and its start relaxed straight to the products. The top is no stationary point: DFT relaxed it with its reacting coordinates held where PET-MAD's path was highest, and with springs on any other bond within the adsorbate that was about to part.", "top_above_the_reactants_eV": {"rev-vdW-DF2": 0.08, "r²SCAN+rVV10": 0.13, "optB88-vdW": -0.02, "RPBE": 0.04, "range": "0.15 eV, of values near zero (0.15 eV without RPBE)"}, "top_above_the_free_molecule_eV": {"rev-vdW-DF2": -2.01, "r²SCAN+rVV10": -1.9, "optB88-vdW": -2.04, "RPBE": -0.73, "range": "1.31 eV, 78% of their mean size (0.14 eV without RPBE)", "signs": "agree"}, "reaction_energy_eV": {"rev-vdW-DF2": -0.34, "r²SCAN+rVV10": -0.32, "optB88-vdW": -0.36, "RPBE": -0.3, "range": "0.06 eV, 18% of their mean size (0.04 eV without RPBE)", "signs": "agree"}, "rates": {"about": "By transition-state theory, at kT/h over the highest in free energy of the top and the two sides, with no tunnelling, diffusion or count of equivalent paths. Where two fragments meet, a constant is per site, and is to be multiplied by both coverages. The adsorbate's atoms vibrate harmonically on a rigid slab, with imaginary modes and those under 50 cm⁻¹ raised to that, which understates the entropy of what is loosely bound.", "°C": [200, 300, 400], "forward": {"rev-vdW-DF2_zero_point_change_to_the_top_eV": -0.01, "rev-vdW-DF2_prefactor_over_the_top_at_300_°C_per_s": "5.0e+12", "log10_rate_constant_per_s": {"rev-vdW-DF2": [11.9, 12.1, 12.2], "r²SCAN+rVV10": [11.3, 11.6, 11.8], "optB88-vdW": [13.0, 12.9, 12.9], "RPBE": [12.3, 12.4, 12.5], "range": [1.7, 1.3, 1.1], "range_without_RPBE": [1.7, 1.3, 1.1]}}, "backward": {"rev-vdW-DF2_zero_point_change_to_the_top_eV": 0.0, "rev-vdW-DF2_prefactor_over_the_top_at_300_°C_per_s": "3.6e+12", "log10_rate_constant_per_s": {"rev-vdW-DF2": [8.1, 8.9, 9.5], "r²SCAN+rVV10": [7.7, 8.6, 9.2], "optB88-vdW": [9.0, 9.6, 10.1], "RPBE": [9.0, 9.6, 10.1], "range": [1.3, 1.0, 0.9], "range_without_RPBE": [1.3, 1.0, 0.9]}}, "from_the_gas": {"about": "Of an ideal gas that is trapped at every collision, and then either leaves or takes this step, on 15 sites a nm².", "collisions_per_site_and_s_at_10_Pa": [4800.0, 4400.0, 4000.0], "log10_chance_per_collision": {"rev-vdW-DF2": [0.0, 0.0, 0.0], "r²SCAN+rVV10": [0.0, 0.0, 0.0], "optB88-vdW": [0.0, 0.0, 0.0], "RPBE": [0.0, 0.0, 0.0], "range": [0.0, 0.0, 0.0], "range_without_RPBE": [0.0, 0.0, 0.0]}}}, "in_rev-vdW-DF2": {"apart": {"SiH2I2*": "I to 1 Ti (×2); Si to 1 Si and 2 Ti; H to 1 Ti", "I*": "I to 2 Ti", "SiH2I*": "Si to 1 Si and 2 Ti; H to 1 Ti; I to 1 Ti"}, "along_the_path": {"top": {"eV_against_the_top_on_the_structures_mesh": 0.0, "parting_Si2–I5_Å": 3.03, "bonded": "I to 1 Ti (×2); Si to 1 Ti"}, "after": {"eV_against_the_top_on_the_structures_mesh": -0.43, "parting_Si2–I5_Å": 4.04, "bonded": "I to 1 Ti (×2); Si to 1 Si and 2 Ti; H to 1 Ti"}}, "at_the_top": {"bonds_to_the_slab_Å": {"I1–Ti(s)": [2.7], "Si2–Ti(s)": [2.59], "I5–Ti(s)": [2.71]}, "own_bonds_Å": {"I1–Si2": 3.0, "Si2–H3": 1.51, "Si2–H4": 1.5, "Si2–I5": 3.03}, "bader_charge_e": -0.89, "bader_charges_e": {"I1": -0.44, "Si2": 1.27, "H3": -0.63, "H4": -0.64, "I5": -0.45}, "work_function_eV": {"clean": 4.59, "with_it": 5.1}, "d_band_centre_of_the_bonded_atoms_when_clean_eV": 1.03, "largest_move_of_a_slab_atom_Å": 0.24, "wavenumbers_cm-1": "54i 29 31 43 66 118 120 122 219 444 585 661 862 2049 2086", "structure_Å": "I1 0.00 0.00 2.48; Si2 2.86 -0.53 1.74; H3 2.70 -1.66 2.72; H4 3.02 0.74 2.54; I5 5.78 -0.64 2.52; Ti(s) 0.04 0.42 -0.19; Ti(s) 2.91 -0.83 -0.82; Ti(s) 6.01 -0.65 -0.18"}}, "notes": ["Another path has a saddle in rev-vdW-DF2, at +0.13 eV from this top."], "doubts": ["Some of these results are doubtful; see the notes after them."], "notes_on_the_results": {"doubts": ["On PET-MAD the molecule broke as it landed in 46 of 112 tries, so it probably also has a faster way to split than this one."]}, "run_times": ["a search for a fragment's poses with the learned potential PET-MAD (69 atoms): 871 s on 16 vCPUs (Intel Xeon).", "a search for a step's saddles with the learned potential PET-MAD (69 atoms): 406 s on 16 vCPUs (AMD EPYC).", "rev-vdW-DF2 search for a saddle and its ends in our DFT code, with the learned potential PET-MAD choosing the steps (69 atoms): 648 s on 16 vCPUs (AMD EPYC).", "rev-vdW-DF2 relaxation of a slab in our DFT code (64 atoms): 52 s on 16 vCPUs (Intel Xeon).", "rev-vdW-DF2 single point on a slab in our DFT code, with a search for lower electronic states, 3 runs (64 to 69 atoms): 60 to 227 s each on 16 vCPUs (AMD EPYC, Intel Xeon).", "r²SCAN+rVV10 single point on a slab in our DFT code, with a search for lower electronic states, 2 runs (64 to 69 atoms): 187 to 346 s each on 16 vCPUs (Intel Xeon).", "optB88-vdW single point on a slab in our DFT code, with a search for lower electronic states, 2 runs (64 to 69 atoms): 62 to 72 s each on 16 vCPUs (Intel Xeon).", "RPBE single point on a slab in our DFT code, with a search for lower electronic states, 2 runs (64 to 69 atoms): 22 to 32 s each on 16 vCPUs (AMD EPYC, Intel Xeon).", "searches for saddles and their ends with a learned potential, and not DFT (69 atoms): 23 s on one shared H100.", "rev-vdW-DF2 force constants of an adsorbate by finite differences in our DFT code (69 atoms): 554 s on 16 vCPUs (Intel Xeon)."]}